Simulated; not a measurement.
{"formula": "MnPd4Al", "space_group": "Cmmm", "property": "magnetic moments under pressure", "method": {"name": "r²SCAN, from cells of slightly less and more volume with the shape and atoms relaxed, at 0 K", "program": "dft", "known_error": "In our tests of r²SCAN on three strongly magnetic metals, the net moment's fall with pressure was within 12% of the measured one in two of them, but three times too small in YFe₂, and in 29 crystals whose d ln m/d ln V was 1 or more, another meta-GGA found no magnetic order in half, and typically differed by a factor of two in the rest."}, "notes": ["The remaining notes are on the crystal's structure and ground state.", "r²SCAN can give a metal moments that are too large, or that the real one lacks, and can choose the wrong order."], "values": {"log_moment_slope_with_log_volume": 0.22, "hydrostatic_bulk_modulus_GPa": 161}, "structure": {"cell": {"a": 4.131, "b": 10.285, "c": 4.125}, "sites": [["Mn", "2a", 0, 0, 0], ["Pd", "4i", 0, 0.346, 0], ["Pd", "4j", 0, 0.1548, 0.5], ["Al", "2c", 0.5, 0, 0.5]], "relaxed_in": "r²SCAN", "starting_structure": "a calculated one from the Alexandria database"}, "ground_state": {"method": "r²SCAN", "program": "dft", "energy_above_hull_meV_per_atom": 32, "magnetic_order": "antiferromagnetic"}, "notes_on_the_results": {"notes": ["With 2% less and more volume (steps of 0.02 in ln V), and the shape and atoms relaxed, in the same magnetic order, the pressure changes by +3.39 and −3.05 GPa, which is a bulk modulus of 161 GPa. Each 1% of volume changes a by 0.35%, b by 0.30% and c by 0.35%.", "The integral of the spin density's size, which is 0.81 μB per atom, changes by −0.45% when squeezed and by +0.43% when stretched, so d ln m/d ln V is 0.22."]}, "run_times": {"this_property": ["r²SCAN relaxation in a fixed cell, 8 runs (24 atoms, 288 k-points, spin-polarised): from 61 s (2 steps) to 2.1 min (3 steps) on 16 vCPUs (AMD EPYC), summing to 11 min."]}}